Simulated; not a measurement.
{"fragment": "cyclo[CH2CH2CH2CH2CH2CH2CH2CH2]", "formula": "C8H16", "face": "Ir(100)", "about": "Part of a network of reactions for the thermal atomic layer deposition of Ir on itself. The slab was cut from the crystal at rev-vdW-DF2's lattice (a = 3.859 Å), and is 7.7 Å thick, with its lowest 60% of atoms held. In rev-vdW-DF2 its surface energy is 22% above that of the lowest face that was tried, (111). In rev-vdW-DF2's tests of this slab with Cl, CO and an adatom, a finer k-mesh than the energies' moved an energy of adsorption by up to 0.009 eV (0.5%), a wider cell (where the site was the same) by 0.02 eV (0.9%), and more held layers by 0.06 eV (3.3%), where the percentages are of those energies' mean size. This face is as it was cut. A real clean Ir(100) takes on a denser, nearly hexagonal top layer, which many adsorbates undo, and which wasn't calculated.", "method": "Plane-wave PAW DFT. rev-vdW-DF2 made the structures and vibrations, from starts that learned potentials proposed, and r²SCAN+rVV10, optB88-vdW and RPBE are single points on those structures. optB88-vdW is close kin to rev-vdW-DF2, so their agreement shows little, and RPBE has no dispersion, so it binds large fragments too weakly. A star marks what is adsorbed. Each fragment is alone in its cell on a clean face, where a film that grows is crowded and rough. Energies are electronic, with no zero-point energy unless they say so. The slab is Ir80, with its lowest 48 atoms held, in a cell of 1.19 nm² by 25 Å, with a dipole correction. Its k-mesh is 2×2 shifted for structures and 3×3 shifted for energies, which are extrapolated from a Gaussian smearing of 0.2 eV. Each energy had a search for lower electronic states. rev-vdW-DF2's also tested for a magnet, and the other methods have spin only where it found one. Free molecules and solids were relaxed in rev-vdW-DF2 too, in cells and meshes of their own, and each method has one cutoff for them and the slab. Atoms count as bonded within 1.22 times the sum of their covalent radii plus 0.1 Å, and hollows of different stacking aren't told apart. Wavenumbers are with the slab held still, so by the reduced mass the stretch of a bond to one of its atoms is too low, by up to about half where that atom is much the lighter.", "search": "The learned potential PET-MAD relaxed 112 starts, which were made by docking it at random sites. It then tried 96 changes to the lowest. Another learned potential relaxed 144 more starts. DFT relaxed 4 of the proposed structures.", "known_errors": ["Against 9 binding energies of H, O and small molecules on Ru, Rh and Ir, derived from measurements, the mean absolute error was 0.33 eV (29% of the mean size) in rev-vdW-DF2, 0.49 (43%) in r²SCAN+rVV10, 0.33 (29%) in optB88-vdW and 0.29 (25%) in RPBE. In rev-vdW-DF2, all of them were too strong. RPBE's error is mostly that of NH₃ and two alkanes, which it binds too weakly or not at all. In rev-vdW-DF2, 7 differences between them of over 0.2 eV (0.61 on average) were 25% off, and 100% had the right sign. So rev-vdW-DF2 missed our pass mark (0.2 eV and 25%, with differences under 50% off and 85% right in sign). Trends between faces are barely tested. No measured case had a halogen, a precursor or a large ligand, or was on Mo or a compound.", "A random 75 early fragments were searched again, about three times as hard and from another seed. In rev-vdW-DF2 that found a state over 0.1 eV lower (3% of a mean formation energy) in 6 of them, by at most 0.8 eV. The larger ones among them had had about 50 to 65 starts on PET-MAD, where later ones have 112."], "adsorption_energy_eV": {"reaction": "cyclo[CH2CH2CH2CH2CH2CH2CH2CH2](g) → cyclo[CH2CH2CH2CH2CH2CH2CH2CH2]*", "rev-vdW-DF2": -0.86, "r²SCAN+rVV10": -1.1, "optB88-vdW": -0.97, "RPBE": 0.43, "range": "1.53 eV, 182% of their mean size (0.24 eV without RPBE)", "signs": "differ, but only by RPBE's"}, "formation_energy_eV": {"reaction": "8 CH4(g) → cyclo[CH2CH2CH2CH2CH2CH2CH2CH2]* + 8 H2(g)", "rev-vdW-DF2": 4.61, "r²SCAN+rVV10": 5.09, "optB88-vdW": 4.49, "RPBE": 7.23, "range": "2.74 eV, 51% of their mean size (0.60 eV without RPBE)", "signs": "agree"}, "desorption": {"about": "Whole, by detailed balance with an ideal gas, assuming that every collision sticks with no barrier, on 15 sites a nm². It may react sooner. The adsorbate's atoms vibrate harmonically on a rigid slab, with imaginary modes and those under 50 cm⁻¹ raised to that, which understates the entropy of what is loosely bound.", "°C": [200, 300, 400], "rev-vdW-DF2_zero_point_change_on_adsorbing_eV": -0.1, "free_energy_of_adsorption_at_10_Pa_eV": {"rev-vdW-DF2": [0.31, 0.56, 0.81], "r²SCAN+rVV10": [0.06, 0.32, 0.57], "optB88-vdW": [0.2, 0.45, 0.7]}, "log10_rate_constant_per_s": {"rev-vdW-DF2": [7.1, 8.7, 9.8], "r²SCAN+rVV10": [4.6, 6.6, 8.0], "optB88-vdW": [6.0, 7.8, 9.0], "range": [2.5, 2.1, 1.8]}, "unbound_at_this_structure_or_too_weakly_bound_for_a_rate_in": ["RPBE"]}, "in_rev-vdW-DF2": {"bonded": "no bond to the slab", "bonds_to_the_slab_Å": "none, and the nearest contact is 2.08 Å", "own_bonds_Å": {"C1–C4": 1.53, "C4–H6": 1.14, "C4–C7": 1.54, "C7–C10": 1.53, "C10–C13": 1.53, "C13–C16": 1.54, "C16–H18": 1.14, "C16–C19": 1.53, "C1–C22": 1.53, "C19–C22": 1.53}, "bader_charge_e": 0.12, "bader_charges_e": {"C1": 0.04, "C4": 0.02, "C7": 0.04, "C10": 0.04, "C13": 0.04, "C16": 0.02, "C19": 0.04, "C22": 0.05}, "work_function_eV": {"clean": 5.81, "with_it": 4.91}, "largest_move_of_a_slab_atom_Å": 0.03, "wavenumbers_cm-1": "26 37 48 75 77 81 142 209 215 233 302 321 350 463 471 512 688 747 755 783 786 842 851 931 945 960 966 1025 1046 1071 1086 1107 1109 1145 1155 1201 1211 1235 1245 1265 1279 1300 1308 1326 1331 1336 1342 1348 1356 1357 1396 1403 1418 1421 1423 1443 2400 2439 2791 2793 2850 2910 2911 2916 2924 2932 2946 2948 2949 2955 2962 2964", "structure_Å": "C1 0.00 0.00 3.54; H2 -0.35 0.83 4.18; H3 -0.67 0.01 2.65; C4 1.41 0.36 3.07; H5 1.42 1.43 2.81; H6 1.62 -0.18 2.09; C7 2.59 0.05 4.01; H8 2.23 0.08 5.06; H9 3.33 0.86 3.92; C10 3.34 -1.27 3.76; H11 3.70 -1.26 2.72; H12 4.25 -1.26 4.39; C13 2.62 -2.60 4.01; H14 2.26 -2.65 5.06; H15 3.38 -3.40 3.91; C16 1.45 -2.94 3.07; H17 1.48 -4.01 2.81; H18 1.64 -2.39 2.09; C19 0.03 -2.61 3.54; H20 -0.65 -2.64 2.66; H21 -0.30 -3.45 4.19; C22 -0.19 -1.31 4.30; H23 -1.23 -1.32 4.68; H24 0.45 -1.30 5.20"}, "run_times": ["a search for a fragment's poses with the learned potential PET-MAD (104 atoms): 951 s on 16 vCPUs (AMD EPYC).", "relaxations with a learned potential, and not DFT (104 atoms): 27 s on one shared H100.", "rev-vdW-DF2 relaxation of a slab, 5 runs (80 to 104 atoms): 58 to 323 s each on 16 vCPUs (AMD EPYC, Intel Xeon).", "rev-vdW-DF2 single point on a slab, with a search for lower electronic states, 3 runs (80 to 104 atoms): 29 to 851 s each on 16 vCPUs (AMD EPYC, Intel Xeon).", "r²SCAN+rVV10 single point on a slab, with a search for lower electronic states, 2 runs (80 to 104 atoms): 193 to 922 s each on 16 vCPUs (AMD EPYC, Intel Xeon).", "optB88-vdW single point on a slab, with a search for lower electronic states, 2 runs (80 to 104 atoms): 49 to 234 s each on 16 vCPUs (AMD EPYC, Intel Xeon).", "RPBE single point on a slab, with a search for lower electronic states, 2 runs (80 to 104 atoms): 56 to 68 s each on 16 vCPUs (AMD EPYC).", "rev-vdW-DF2 force constants of an adsorbate by finite differences in the DFT code, 4 runs (104 atoms): 928 to 1,366 s each on 16 vCPUs (AMD EPYC, Intel Xeon)."]}